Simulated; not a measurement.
{"reaction": "[RuOF₄(OH)]⁻ + 2 H⁺ + 2 e⁻ ⇌ [RuF₄(OH)(H₂O)]⁻", "what": "Reduction of Ru(VI) with 4 × fluoride, at a net charge of −1, to Ru(IV), with a proton for each electron", "ligand": {"name": "fluoride", "as_a_neutral_molecule": "HF", "SMILES_without_its_movable_protons,_and_with_its_donors_numbered": "[F-:1]"}, "about": "An equilibrium in water at 25 °C and infinite dilution, of the sort that decides what wet etches, cleans and polishes dissolve and keep in solution. A complex here has one central atom, and is given in its lowest form found, with whatever number of bound waters that has. Ions and ligands are crossed to fill series, so many of these species would really precipitate, polymerise or react further, or form too slowly to be seen, and none of that is considered.", "series": ["Reduction of M(VI) with 4 × fluoride, at a net charge of −1, to M(IV), with a proton for each electron", "Reduction of Ru(VI) with 4 × L, at a net charge of −1, to Ru(IV), with a proton for each electron", "Reduction of Ru(VI) with n × fluoride, at a net charge of −1, to Ru(IV), with a proton for each electron", "Reduction of Ru(VI) with 4 × fluoride, at a net charge of q, to Ru(IV), with a proton for each electron"], "method": {"solvent": "There are two models of the water, both inside a continuum. The fuller one gives each solute 12 explicit outer waters, beyond any that are bound to its centre. The other has no outer waters. The continuum has no hydrogen bonds, and hydrates small or highly charged ions too weakly, so without outer waters a reaction that neutralises charge is often too favourable by many powers of ten.", "structures": "The learned potential OrbMol-v2, with a cheap continuum and corrections from DFT, searched the number of bound waters, the donors, the protons' places, the shape and the conformation. The lowest forms were then relaxed in B3LYP-D4 by PySCF, in C-PCM water with SMD's radii, with def2-SVP on H to F, def2-TZVP on heavier atoms (less the main groups' f functions), and diffuse functions on N, chalcogens and halogens. They were ranked by their free energy in ωB97M-V, the main method, less 8 kJ/mol for each bound water, which is our estimate of its gain from outer waters. The lowest was given outer waters, as were any close second and any likely form with one or two more bound waters, which may last only among outer ones. The lowest of those was then taken, by that method and the potential's vibrations, or by DFT's own where those were in doubt. It's used in every method. The model with no outer waters uses the form from which that cluster was begun, which needn't be its own lowest. Except under its clusters, a species is described below as it is with no outer waters.", "outer_waters": "The learned potential searched about 250 arrangements of the outer waters on that form, and B3LYP-D4 relaxed the whole of the likeliest cluster in which the solute keeps its protons and ligands. Its vibrations are from one-sided differences of DFT's forces, less the potential's estimate of their anharmonic error. A solute X has the chemical potential of X(H₂O)₁₂, less that of (H₂O)₁₂ at a twelfth of the liquid's concentration. One minimum so stands for the liquid's many arrangements. Bound waters may come off as it relaxes, which leaves more than 12 outer ones, and those further ones are subtracted at water's own chemical potential. The solute's conformation isn't searched again among the waters, so it may keep an inner hydrogen bond that they would really open. A free ligand, or an ion with only water's ligands, usually has the mean of two or three independent searches. Any CCSD(T) value with outer waters is ωB97M-V's, plus what CCSD(T) changes in the reaction without them, in which each proton is for this counted as H₃O⁺ less H₂O. There is none if a species has another form among the waters.", "free_energies": "All methods share the terms for nuclear motion: a rigid rotor with B3LYP-D4's unscaled harmonic vibrations, from differences of its forces, with Grimme's free-rotor entropy for modes under about 100 cm⁻¹. Small imaginary wavenumbers, which waters' nearly free turns often give, count as real. The terms include the spin's multiplicity and the symmetry number, which for a complex and its clusters is that of its donors on the nearest ideal polyhedron, halved if it's chiral and its ligand isn't. A linear complex has the whole molecule's, if that is larger. Other forms, conformers and orbital degeneracy aren't counted. Solutes are at 1 mol/L, and water is the pure liquid.", "stand_ins": "So it searched again, with a closed-shell element standing in for the centre, for the forms and outer waters of [RuOF₄(OH)]⁻, and for the forms and outer waters of [RuF₄(OH)(H₂O)]⁻. DFT relaxed both results with the real element, and the second was taken if it was clearly lower or a new form.", "energies": "Final energies are single points by PySCF, in the def2-TZVPD basis with density fitting, in SMD's continuum of water at 25 °C, with SMD18's radii for Br and I and at least 2 Å for each metal. Elements past Kr have def2's scalar-relativistic core potentials, and there is no other relativity, no spin–orbit coupling and no counterpoise correction. The second continuum is C-PCM, with 1.2 times the van der Waals radii (1.32 Å for H, and at least 2.4 Å for metals) and no surface tensions. The values in a vacuum are on the same structures. There most ions with two or more negative charges don't bind their last electrons, which only the basis holds in. Open shells are unrestricted. Several fillings of the centre's open shell were tried where its levels lie close.", "water": "With outer waters, a water molecule's chemical potential is the step from (H₂O)₁₂ to (H₂O)₁₃, by the means of about 16 searches of each. Without them, it's that of one molecule in the continuum, at 55.34 mol/L.", "electrons": "The electron is at the standard hydrogen electrode, with H₂ gas at 1 bar calculated in the same method.", "properties": "Charges, spins and Wiberg's bond orders are of ωB97M-V's orbitals in SMD, in intrinsic atomic orbitals that are built on the free atoms' Hartree–Fock orbitals. The frontier levels are that calculation's too, where the lowest empty one is often a diffuse state, and the dipole is about the centre of mass.", "tests": "Of 464 species that were searched again with twice the starts, 13 came out over 14 kJ/mol lower with outer waters, which is 2.5 powers of ten in a constant, and 13 as much higher. The largest fall was 25 kJ/mol. Of 925 searches of outer waters on ions that had several, 1 ended over 25 kJ/mol above their middle one, or the lower of two. Such a stray is left out, but wouldn't be noticed in a complex with a ligand, which nearly always has only one. In 189 reactions with no outer waters, ωB97M-V/def2-QZVPPD was 2.9 kJ/mol from the main method on average (4.2% of their free energies' mean size). In 189 reactions with no outer waters, ωB97M-V by Psi4 was 0.9 kJ/mol from the main method on average (1.3% of their free energies' mean size).", "runs": "The runs below include those on rival forms, whose warnings needn't apply to the forms that are used."}, "doubts": ["Some of these results are doubtful; see the notes after them."], "results": [{"model": "with 12 outer waters", "equation": "[RuOF₄(OH)]⁻ + 2 H⁺ + 2 e⁻ ⇌ [RuF₄(OH)(H₂O)]⁻", "known_error": "Against 76 potentials that were measured, or follow from measured constants, ωB97M-V's values with 12 outer waters were 0.20 V off on average (34% of their mean size), with a mean error of +0.12. The other methods' average misses were: PBE0-D3(BJ) 0.19, r²SCAN-D4 0.31, CCSD(T) 0.08 (on 12). Between like-charged cases that differ only in the ion or the ligand, the 104 changes were off by 35% of their measured mean size, and 96% of the 83 of 0.2 V or more had the right sign. Within one oxidation state, the 46 changes were off by 14% of their measured mean size, and 100% of the 35 of 0.2 V or more had the right sign. The check of ωB97M-V, whose marks were 0.3 V, 50% and 85%, was passed. For the 6 with this case's charges, the mean error was +0.17, with a standard deviation of 0.39. Too few have this ion or this ligand to give an error for those.", "scatter": "Independent searches of one solute's outer waters scatter by about 6 kJ/mol, which here is a standard deviation of about 0.04 in the value.", "standard potential against the hydrogen electrode, in V": {"ωB97M-V": 1.92, "PBE0-D3(BJ)": 1.75, "r²SCAN-D4": 1.33}, "agreement": "The 3 methods agree in sign, and span 0.59, or 31% of ωB97M-V's value. They share the structures and the model of the water, whose errors aren't in that spread."}, {"model": "with no outer waters", "equation": "[RuOF₄(OH)]⁻ + 2 H⁺ + 2 e⁻ ⇌ [RuF₄(OH)(H₂O)]⁻", "known_error": "Against 76 potentials that were measured, or follow from measured constants, ωB97M-V's values with no outer waters were 0.47 V off on average (83% of their mean size), with a mean error of +0.43. The other methods' average misses were: PBE0-D3(BJ) 0.36, r²SCAN-D4 0.27, LC-ωPBE-D3(BJ) 0.44, CCSD(T) 0.29 (on 12). Between like-charged cases that differ only in the ion or the ligand, the 104 changes were off by 29% of their measured mean size, and 99% of the 83 of 0.2 V or more had the right sign. Within one oxidation state, the 46 changes were off by 18% of their measured mean size, and 100% of the 35 of 0.2 V or more had the right sign. The check of ωB97M-V, whose marks were 0.3 V, 50% and 85%, was missed. For the 6 with this case's charges, the mean error was +0.29, with a standard deviation of 0.45. Too few have this ion or this ligand to give an error for those.", "standard potential against the hydrogen electrode, in V": {"ωB97M-V": 1.77, "PBE0-D3(BJ)": 1.59, "r²SCAN-D4": 1.17, "LC-ωPBE-D3(BJ)": 1.81}, "agreement": "The 4 methods agree in sign, and span 0.64, or 36% of ωB97M-V's value. They share the structures and the model of the water, whose errors aren't in that spread.", "in_another_continuum": {"ωB97M-V in C-PCM": 1.73}}], "change_per_unit_of_pH_V": -0.059, "free_energy's_parts_kJ_per_mol, with H₂ as the reductant": {"ωB97M-V energy in a vacuum": -330.6, "ωB97M-V SMD solvation": -65.9, "B3LYP-D4 nuclear motion, with spin and symmetry": 55.2, "total with no outer waters": -341.3, "ωB97M-V change to the model with outer waters": -28.6, "total with 12 outer waters": -369.9}, "species": [{"species": "[RuOF₄(OH)]⁻", "spin": "singlet", "spins_tried": ["triplet", "singlet"], "coordination_number": 6, "shape": "octahedral", "opposite_each_other": ["F and F", "F and O", "F and OH"], "bonds_to_the_centre": [{"donor": "F", "B3LYP-D4_lengths_Å": [1.92, 1.924, 1.936, 1.985], "ωB97M-V_bond_orders": [0.49, 0.48, 0.44, 0.39]}, {"donor": "O", "B3LYP-D4_lengths_Å": [1.63], "ωB97M-V_bond_orders": [1.9]}, {"donor": "OH", "B3LYP-D4_lengths_Å": [1.868], "ωB97M-V_bond_orders": [0.79]}], "ωB97M-V_charges_e": {"Ru": 2.04, "F, on average": -0.62, "OH": -0.31, "O": -0.26}, "most_positive_proton": {"on": "O", "ωB97M-V_charge_e": 0.413, "B3LYP-D4_bond_length_Å": 0.978}, "ωB97M-V_levels_eV": {"highest filled": -11.048, "lowest empty": -2.791}, "ωB97M-V_dipole_D": 6.36, "ωB97M-V_SMD_solvation_energy_kJ_per_mol": -246.3, "B3LYP-D4_zero_point_energy_kJ_per_mol": 67.2, "symmetry_number": 1, "searched": {"relaxations by the learned potential": 704, "constitutions ranked by DFT": 18, "forms that DFT began to relax": 36}, "other_forms": [{"form": "[RuOF₄(OH)]⁻", "spin": "triplet", "shape": "octahedral", "donors": {"F": 4, "OH": 1, "O": 1}, "free_energy_above_it_with_no_outer_waters_kJ_per_mol": {"ωB97M-V": 14.5, "PBE0-D3(BJ)": 0.3, "r²SCAN-D4": -4.7, "LC-ωPBE-D3(BJ)": 3.4}}], "B3LYP-D4_harmonic_wavenumbers_cm⁻¹": "141 163 209 223 255 291 302 313 330 446 496 554 556 581 666 1009 1029 3671", "B3LYP-D4_atoms_Å": "Ru 0.000 0.000 0.000; F 0.273 1.217 -1.544; F -1.815 0.608 0.159; F 1.895 -0.287 0.174; F 0.415 1.666 0.894; O -0.222 -0.773 1.686; O -0.280 -1.219 -1.045; H 0.639 -1.093 2.022", "forms_compared_with_outer_waters": {"about": "Each is from its own search, and as DFT left it. Their free energies are by ωB97M-V and B3LYP-D4's vibrations, since the learned potential's were in doubt here.", "forms": [{"form": "[RuOF₄(OH)]⁻", "spin": "singlet", "shape": "octahedral", "donors": {"F": 4, "OH": 1, "O": 1}, "free_energy_kJ_per_mol": 0}, {"form": "[RuOF₄(OH)]⁻", "spin": "triplet", "shape": "octahedral", "donors": {"F": 4, "OH": 1, "O": 1}, "free_energy_kJ_per_mol": 27}]}, "its_clusters_with_outer_waters": [{"hydrogen_bonds_given_to_the_outer_waters": 1, "hydrogen_bonds_taken_from_them": 3, "ωB97M-V_charge_on_them_e": -0.03, "B3LYP-D4_bonds_to_the_centre_Å": {"F": [1.907, 1.927, 1.949, 2.032], "O": [1.631], "OH": [1.845]}, "ωB97M-V_chemical_potential_less_that_with_no_outer_waters_kJ_per_mol": 12.7}], "the_first_cluster's_B3LYP-D4_atoms_Å": "Ru 0.000 0.000 0.000; F 0.195 2.022 0.056; F -1.851 0.113 0.601; F 1.894 -0.164 -0.145; F 0.358 0.313 1.867; O -0.095 -1.815 0.316; O -0.378 0.172 -1.577; H 0.725 -2.321 -0.045; O -3.506 -1.482 -0.907; H -2.925 -1.729 -1.667; H -2.979 -0.842 -0.386; O 2.527 -1.736 -3.003; H 2.766 -0.783 -2.928; H 1.747 -1.766 -3.601; O -5.809 -0.300 -1.853; H -6.540 -0.831 -1.505; H -4.994 -0.734 -1.501; O 3.332 0.909 -2.851; H 3.654 1.201 -3.717; H 2.695 1.610 -2.565; O -1.920 -2.323 -3.009; H -1.424 -3.107 -2.645; H -2.582 -2.706 -3.605; O 0.571 -4.793 -4.735; H 0.490 -3.817 -4.853; H -0.016 -5.176 -5.403; O -0.401 -4.396 -2.178; H -0.920 -5.071 -1.677; H -0.124 -4.776 -3.042; O -1.913 -5.853 -0.434; H -2.139 -5.004 0.029; H -2.757 -6.190 -0.770; O 1.693 -3.228 -0.871; H 2.052 -2.645 -1.589; H 0.995 -3.758 -1.331; O -2.364 -3.441 0.776; H -2.949 -2.888 0.212; H -1.519 -2.946 0.735; O 0.297 -2.023 -4.646; H -0.538 -1.968 -4.123; H 0.178 -1.434 -5.406; O 1.573 2.865 -2.061; H 1.077 2.600 -1.250; H 2.042 3.677 -1.816"}, {"species": "[RuF₄(OH)(H₂O)]⁻", "spin": "triplet", "spins_tried": ["triplet", "singlet"], "ωB97M-V_⟨S²⟩": 2.008, "coordination_number": 6, "shape": "octahedral", "opposite_each_other": ["F and F", "F and F", "H₂O and OH"], "bonds_to_the_centre": [{"donor": "F", "B3LYP-D4_lengths_Å": [1.909, 1.909, 1.96, 1.96], "ωB97M-V_bond_orders": [0.55, 0.54, 0.45, 0.46]}, {"donor": "OH", "B3LYP-D4_lengths_Å": [1.909], "ωB97M-V_bond_orders": [0.77]}, {"donor": "H₂O", "B3LYP-D4_lengths_Å": [2.142], "ωB97M-V_bond_orders": [0.25]}], "ωB97M-V_charges_e": {"Ru": 1.83, "F, on average": -0.64, "OH": -0.44, "H₂O": 0.17}, "ωB97M-V_spin_on_the_centre": 1.66, "most_positive_proton": {"on": "O", "ωB97M-V_charge_e": 0.444, "B3LYP-D4_bond_length_Å": 0.973}, "ωB97M-V_levels_eV": {"highest filled": -9.517, "lowest empty": -0.932}, "ωB97M-V_dipole_D": 7.45, "ωB97M-V_SMD_solvation_energy_kJ_per_mol": -312.2, "B3LYP-D4_zero_point_energy_kJ_per_mol": 122.5, "symmetry_number": 4, "searched": {"relaxations by the learned potential": 704, "constitutions ranked by DFT": 24, "forms that DFT began to relax": 40}, "other_forms": [{"form": "[RuF₄(OH)(H₂O)]⁻", "spin": "singlet", "shape": "octahedral", "donors": {"F": 4, "H₂O": 1, "OH": 1}, "free_energy_above_it_with_no_outer_waters_kJ_per_mol": {"ωB97M-V": 70.7, "PBE0-D3(BJ)": 85.1, "r²SCAN-D4": 87.3, "LC-ωPBE-D3(BJ)": 87.0}}], "B3LYP-D4_harmonic_wavenumbers_cm⁻¹": "94 144 173 196 202 211 219 241 248 262 360 371 492 509 511 542 542 632 724 984 1589 3717 3721 3796", "B3LYP-D4_atoms_Å": "Ru 0.000 0.000 0.000; F -0.694 0.627 1.664; F -1.733 0.352 -0.846; F 1.735 -0.347 0.844; F 0.629 -0.793 -1.619; O 0.603 1.738 -0.508; O -0.637 -1.951 0.614; H -0.117 2.182 -0.989; H 0.078 -2.598 0.741; H -1.297 -2.380 0.041", "its_clusters_with_outer_waters": [{"hydrogen_bonds_given_to_the_outer_waters": 3, "hydrogen_bonds_taken_from_them": 7, "ωB97M-V_charge_on_them_e": -0.09, "B3LYP-D4_bonds_to_the_centre_Å": {"F": [1.907, 1.929, 1.961, 1.963], "OH": [1.926], "H₂O": [2.066]}, "ωB97M-V_chemical_potential_less_that_with_no_outer_waters_kJ_per_mol": -15.9}], "the_first_cluster's_B3LYP-D4_atoms_Å": "Ru 0.000 0.000 0.000; F -0.880 0.507 1.640; F -1.702 0.136 -0.965; F 1.718 -0.117 0.941; F 0.832 -0.632 -1.595; O 0.407 1.838 -0.410; O -0.381 -1.975 0.472; H -0.285 2.260 -0.983; H 0.108 -2.372 1.258; H -1.330 -2.305 0.493; O -1.339 3.177 -2.055; H -1.027 2.898 -2.954; H -1.117 4.119 -1.994; O -0.437 2.231 -4.453; H -0.180 2.914 -5.091; H 0.408 1.767 -4.216; O 0.917 -3.051 2.483; H 0.559 -3.921 2.714; H 0.842 -2.505 3.311; O -0.025 2.500 3.444; H -0.492 1.833 2.908; H 0.380 3.086 2.759; O -4.110 -0.531 0.072; H -4.042 -0.129 0.968; H -3.296 -0.217 -0.378; O 0.816 -1.451 4.669; H 1.271 -0.647 4.300; H -0.091 -1.163 4.854; O 1.108 3.835 1.316; H 0.892 3.094 0.695; H 2.075 3.831 1.378; O -2.858 -2.901 0.505; H -3.086 -3.242 1.384; H -3.423 -2.092 0.383; O 2.780 2.499 -1.598; H 1.945 2.278 -1.114; H 2.753 3.461 -1.713; O 2.075 0.666 3.525; H 2.005 0.392 2.585; H 1.401 1.381 3.606; O 1.823 0.920 -3.664; H 1.450 0.262 -3.044; H 2.266 1.557 -3.056; O -3.473 0.481 2.589; H -2.537 0.535 2.311; H -3.731 1.396 2.776"}], "notes_on_the_results": {"doubts": ["[RuOF₄(OH)]⁻: In a cluster with outer waters: Its closed shell is unstable: letting the spins polarise lowers PBE0's energy by 0.01 eV in a small basis, but the energies are the closed shell's."]}, "run_times": ["a search by a learned potential (OrbMol-v2, with a cheap continuum), with single points and forces by B3LYP-D4 in C-PCM water in PySCF, 4 runs (10 to 13 atoms): 102 to 249 s each on 8 vCPUs (AMD EPYC, Intel Xeon).", "relaxation of the likeliest forms by B3LYP-D4 in C-PCM water, in PySCF, 6 runs (10 to 11 atoms): 261 to 590 s each on 8 vCPUs (AMD EPYC, Intel Xeon).", "a search by a learned potential (OrbMol-v2, with a cheap continuum and a closed-shell stand-in for the centre), with single points and forces by B3LYP-D4 in C-PCM water in PySCF, 4 runs (10 to 11 atoms): 103 to 221 s each on 8 vCPUs (AMD EPYC).", "a search by a learned potential (OrbMol-v2, with a cheap continuum), with single points by B3LYP-D4 in C-PCM water in PySCF (3 atoms): 18 s on 8 vCPUs (AMD EPYC).", "relaxation of the likeliest forms by B3LYP-D4 in C-PCM water, in PySCF, 3 runs (3 to 10 atoms): 17 to 378 s each on 4 vCPUs (AMD EPYC).", "vibrations by B3LYP-D4 in C-PCM water, in PySCF, 5 runs (2 to 10 atoms): 5 to 272 s each on 4 vCPUs (AMD EPYC).", "def2-TZVPD single points in PySCF, in four functionals in SMD water, and in ωB97M-V also in C-PCM and a vacuum, 8 runs (2 to 10 atoms): 5 to 313 s each on 4 vCPUs (AMD EPYC, Intel Xeon).", "a search of outer waters by a learned potential (OrbMol-v2, with a cheap continuum), 3 runs (44 to 46 atoms): 689 to 1,035 s each on 32 vCPUs (AMD EPYC).", "relaxation with outer waters by B3LYP-D4 in C-PCM water, in PySCF, 6 runs (44 to 46 atoms): 985 to 3,322 s each on 16 vCPUs (AMD EPYC, Intel Xeon).", "a search of outer waters by a learned potential (OrbMol-v2, with a cheap continuum), with a closed-shell stand-in for the centre, 3 runs (44 to 46 atoms): 975 to 1,229 s each on 32 vCPUs (AMD EPYC).", "def2-TZVPD single points in PySCF, in three functionals in SMD water, 3 runs (44 to 46 atoms): 1,003 to 1,130 s each on 16 vCPUs (AMD EPYC).", "vibrations with outer waters by B3LYP-D4 in C-PCM water, in PySCF, 5 runs (44 to 46 atoms): 1,393 to 2,028 s each on 32 vCPUs (AMD EPYC).", "vibrations by B3LYP-D4 in C-PCM water, in PySCF (10 atoms): 113 s on 16 vCPUs (AMD EPYC).", "relaxation by B3LYP-D4 in C-PCM water, in PySCF (2 atoms): 17 s on 4 vCPUs (AMD EPYC)."]}